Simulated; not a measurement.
{"formula": "MgTi3S6", "space_group": "P-3m1", "property": "electric field gradients and quadrupole couplings", "method": {"name": "r²SCAN+rVV10", "program": "dft", "known_error": "In our tests on 74 crystals, none a known magnet or with a U, 83 quadrupole couplings lay typically 10% from the measured ones, but small ones can be far off, and in four salts with nearly degenerate d orbitals Fe's Mössbauer splittings were mostly 1.6 to 3 times too large."}, "notes": ["The gradients are for atoms at rest. Vzz is the tensor's principal value of largest size. A coupling is the size of eQVzz/h, for the isotope's tabulated quadrupole moment Q (Stone, IAEA, INDC(NDS)-0833, 2021). A site's number counts its element's sites in the structure's order.", "The gradients are those of the magnetic state, whose order, uneven filling of the orbitals or slight distortion can give a site a gradient or an asymmetry that the structure's symmetry forbids. Where it makes a site's atoms differ, the largest is given. An NQR line leaves out the hyperfine field of that order, which would split it.", "The remaining notes are on the crystal's structure and ground state.", "Without a U, r²SCAN+rVV10 can turn an insulating sulfide or selenide with moments into a metal, as r²SCAN did GaV₄S₈ in our tests, though most such metals had no gap in HSE06 either.", "r²SCAN+rVV10 can give a metal moments that are too large, or that the real one lacks, and can choose the wrong order."], "caution": "Some of these results are doubtful; see the notes after them.", "values": {"sites": {"Mg": {"Vzz_1e21_V_per_m2": -0.54, "asymmetry": 0.0, "isotope": "25Mg", "quadrupole_coupling_size_MHz": 2.61, "highest_NQR_line_MHz": 0.784}, "Ti1": {"Vzz_1e21_V_per_m2": -1.31, "asymmetry": 0.0, "Vzz_axis": "along c", "isotope": "49Ti", "quadrupole_coupling_size_MHz": 7.84, "highest_NQR_line_MHz": 1.68}, "Ti2": {"Vzz_1e21_V_per_m2": 0.16, "asymmetry": 0.0, "Vzz_axis": "along c", "isotope": "49Ti", "quadrupole_coupling_size_MHz": 0.976, "highest_NQR_line_MHz": 0.209}, "S1": {"Vzz_1e21_V_per_m2": 1.38, "asymmetry": 0.0, "isotope": "33S", "quadrupole_coupling_size_MHz": 2.31, "highest_NQR_line_MHz": 1.15}, "S2": {"Vzz_1e21_V_per_m2": -1.4, "asymmetry": 0.0, "isotope": "33S", "quadrupole_coupling_size_MHz": 2.35, "highest_NQR_line_MHz": 1.17}, "S3": {"Vzz_1e21_V_per_m2": 0.66, "asymmetry": 0.0, "isotope": "33S", "quadrupole_coupling_size_MHz": 1.11, "highest_NQR_line_MHz": 0.555}}}, "structure": {"cell": {"a": 3.482, "c": 17.579}, "sites": [["Mg", "1a", 0, 0, 0], ["Ti", "1b", 0, 0, 0.5], ["Ti", "2c", 0, 0, 0.182], ["S", "2d", "1/3", "2/3", 0.0886], ["S", "2d", "1/3", "2/3", 0.4215], ["S", "2d", "1/3", "2/3", 0.7454]], "relaxed_in": "r²SCAN+rVV10", "starting_structure": "a calculated one from the Materials Project"}, "ground_state": {"method": "r²SCAN+rVV10", "program": "dft", "energy_above_hull_meV_per_atom": 99, "magnetic_order": "ferromagnetic", "kind_of_order_is_decided_in_this_method": false}, "notes_on_the_results": {"notes": ["At Mg, S1, S2 and S3, a coarser mesh of k-points may change the gradient by up to a quarter, or by 0.04 × 10²¹ V/m² where it is small.", "The remaining notes are on the crystal's structure and ground state.", "The crystal's relaxation began in space group P3m1 with 10 atoms in the primitive cell, and ended within 0.03 Å of the higher symmetry of space group P-3m1.", "Learned potentials relaxed some other structures of this formula and put them higher, and DFT didn't calculate them, so one may still be lower.", "The magnetic order is undecided, since the lowest states are too close to rank with confidence."]}, "run_times": {"this_property": ["r²SCAN+rVV10 single point with electric field gradients, 2 runs (10 atoms, spin-polarised): 30 s (972 k-points) and 57 s (2,304 k-points) on 16 vCPUs."]}}